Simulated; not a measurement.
{"material": "amorphous Ge₄₈S₄₇Se₅", "nominal_atomic_percent": {"Ge": 48.0, "S": 47.0, "Se": 5.0}, "how_its_cells_were_made": "A learned potential (a NEP) cooled 6 melts of about 100 atoms (starting temperature 1200 K) at 0.7 K/ps, under 0.3 GPa, and another, PET-MAD, annealed them. VASP, in r²SCAN+rVV10 without spin, then relaxed each glass's atoms and volume at 0 K. The melts were cooled under a load, which was chosen to bring six trial glasses near their measured densities. So fast a quench leaves more disorder than a real glass has, and the composition may really crystallise or unmix.", "cell": "Number 4 of 6. One cell's values scatter about the glass's.", "atoms_in_the_cell": {"Ge": 48, "S": 47, "Se": 5}, "structure": {"method": "A learned potential's quench, last relaxed in r²SCAN+rVV10 by our DFT code.", "cubic_cell_side_angstrom": 13.487, "positions_angstrom": {"Ge": [[5.42, 3.49, 8.92], [7.96, 11.35, 8.73], [9.29, 6.05, 5.09], [4.35, 7.89, 7.95], [6.84, 9.82, 10.24], [5.91, 2.47, 3.35], [6.85, 10.44, 4.55], [1.64, 11.57, 2.16], [0.43, 8.33, 3.26], [7.14, 0.32, 8.44], [7.28, 5.59, 3.41], [10.72, 11.15, 5.65], [6.6, 10.17, 12.66], [7.62, 3.09, 10.16], [12.84, 2.71, 11.7], [1.1, 6.17, 11.77], [3.64, 1.62, 3.93], [8.94, 3.37, 6.92], [10.8, 7.56, 7.96], [7.55, 9.74, 6.81], [2.84, 6.9, 0.13], [1.14, 0.1, 8.64], [1.15, 11.93, 13.18], [10.51, 1.45, 0.31], [9.67, 2.88, 3.33], [1.55, 5.56, 2.27], [6.63, 2.88, 0.93], [0.76, 8.87, 7.59], [12.15, 10.14, 3.71], [11.13, 5.66, 2.03], [3.65, 12.8, 3.08], [6.92, 9.74, 2.18], [4.06, 0.26, 13.29], [6.98, 7.71, 13.19], [7.12, 13.32, 12.09], [13.25, 0.21, 12.04], [7.74, 6.08, 8.31], [2.33, 11.6, 6.14], [1.21, 3.68, 9.02], [8.94, 0.78, 4.92], [6.17, 5.68, 12.01], [13.15, 9.17, 10.75], [9.94, 9.1, 11.89], [4.3, 10.23, 0.29], [9.32, 8.93, 2.0], [11.47, 9.78, 8.95], [1.57, 2.26, 5.96], [3.01, 3.19, 12.17]], "S": [[3.23, 11.94, 12.15], [1.29, 4.25, 6.89], [6.67, 4.19, 7.09], [2.53, 1.63, 0.54], [6.42, 7.76, 6.72], [9.38, 4.03, 9.1], [1.6, 8.87, 9.65], [3.96, 8.39, 12.33], [9.14, 0.98, 7.33], [12.59, 3.4, 9.6], [12.9, 7.19, 7.0], [6.74, 1.39, 5.16], [12.93, 10.68, 7.39], [11.04, 4.58, 4.26], [7.82, 4.18, 12.13], [10.36, 7.44, 3.44], [5.66, 5.82, 9.82], [2.57, 9.21, 6.31], [1.57, 6.67, 4.26], [13.03, 12.81, 9.99], [11.52, 2.07, 2.16], [9.67, 9.06, 6.18], [9.26, 7.47, 0.14], [5.3, 1.33, 11.82], [8.3, 4.42, 1.73], [2.73, 12.1, 8.36], [11.16, 10.14, 1.65], [2.23, 9.43, 2.42], [2.3, 5.35, 9.98], [13.21, 6.97, 1.53], [10.75, 3.11, 12.33], [3.63, 1.47, 6.2], [5.34, 4.61, 3.91], [8.36, 8.11, 10.37], [13.39, 12.05, 3.44], [4.91, 9.8, 9.11], [8.75, 10.83, 12.91], [0.72, 4.12, 12.89], [2.31, 1.79, 9.57], [5.3, 12.92, 1.49], [8.44, 0.94, 10.48], [4.35, 5.01, 13.28], [11.3, 13.04, 12.94], [10.16, 11.58, 9.2], [12.54, 7.01, 11.27], [0.25, 9.91, 12.81], [1.55, 2.53, 3.76]], "Se": [[8.7, 11.92, 4.0], [6.09, 7.36, 2.03], [4.76, 11.7, 4.94], [13.4, 0.75, 6.71], [8.24, 0.85, 0.79]]}}, "density": {"method": "The volume that VASP's r²SCAN+rVV10 gave after the learned potential's quench.", "known_error": "It was about 4% under the measured density in 32 chalcogenide glasses and films.", "g_per_cm3": 3.65}, "thermal_conductivity": {"method": "Calculated by the harmonic theory of Allen and Feldman, in r²SCAN+rVV10 without spin, by our plane-wave PAW DFT code. That relaxed the cell's atoms again at its volume, to 0.003 eV/Å, and found its force constants by perturbation theory, at 300 eV and Γ. They were interpolated to 4×4×4 wavevectors, with the long-ranged forces of the Born charges. A mode's diffusivity sums its couplings to the others by the heat flux, and we gave that sum's delta function a Gaussian's standard deviation of 0.55 meV, which is four spacings of the lower half of the modes. The modes have Bose–Einstein statistics, and the structure is frozen at every temperature. Anharmonicity, the long free paths of sound waves, any electrons' heat and a film's interfaces are left out.", "known_error": "It usually reads low, and it failed its check on changes. For about 35 chalcogenide glasses and films at room temperature, it gave a median of about 0.75 of the measured value, and 0.6 to 1.15 for eight in ten. Most bulk selenides read about 0.7, as did Ge₂Sb₂Te₅, the best-measured film, while one laboratory's films and two Te-rich glasses mostly read high. It followed the changes among bulk Ge–Ga–Se glasses, but among like tellurides it did worse than assuming none. Other temperatures are unchecked, and many such glasses soften or crystallise below 600 K.", "at_300_k_w_per_m_k": 0.24, "along_x_y_and_z_at_300_k_w_per_m_k": [0.22, 0.258, 0.242], "by_temperature_w_per_m_k": {"100 K": 0.198, "150 K": 0.22, "200 K": 0.231, "250 K": 0.237, "300 K": 0.24, "400 K": 0.244, "500 K": 0.246, "600 K": 0.247}}, "dielectric_response": {"method": "Perturbation theory in r²SCAN+rVV10 by our DFT code, on one shifted k-point, with the ions' part from the harmonic modes at Γ. One soft mode can dominate that part in a cell.", "known_error": "These weren't checked against measurements, and defect levels in a quenched cell's gap can inflate them. In 99 chalcogenide cells the electronic constant was a median 6% above that of a method in VASP, and the static one 9%. In this cell, the program warned that the k-points may be too few for this response.", "electronic_dielectric_constant": 9.14, "static_dielectric_constant": 18.1, "mean_born_charges_e": {"Ge": 2.11, "S": -1.95, "Se": -1.88}}, "run_times": ["r²SCAN+rVV10 relaxation, perturbation theory with a field and Allen–Feldman sums in our DFT code (100 atoms): 702 s on 16 vCPUs (AMD EPYC)."]}